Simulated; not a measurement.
{"subject": "A step of wet etching: the Si–O bond of SiF₃–OB(OH)₃⁻, attacked in water by H₃PO₄, with 3 further water molecules", "context": "The cluster is a free molecule that stands for one site of borosilicate glass, with no lattice to hold it. The etchant is met in hot phosphoric acid. Clusters and etchants are crossed systematically, so this needn't be a workable etch, and one step's rate isn't a film's etch rate.", "cluster_smiles": "O[B-](O)(O)[O:2][Si:1](F)(F)F", "etchant_smiles": "[OH:3]P(O)(O)=O", "numbered_atoms": "1 is the centre, 2 leaves it, and 3 or an atom like it attacks. Protons on N, O, S and halogens are free to move, so the names are of the starting forms.", "total_charge": -1, "method": {"search": "A learned potential (OrbMol-v2), with a correction for the solvent that we fitted to DFT, searched at random for the complexes, intermediates and saddles, with protons passing directly or by way of the other molecules. It kept only paths on which the named etchant breaks the named bond, though a water may bind the centre too, and which leave the cluster's other bonds whole. So an attack by another of the molecules, on another bond or on a capping group may be faster. Most of that search ran on a quicker network that we taught to copy the potential, which then refined the lowest. All structures are closed shells, so no path by way of radicals, or of the solid's own electrons and holes, was searched.", "structures_and_vibrations": "B3LYP-D4 in PySCF, in a C-PCM continuum of water with SMD's radii (but at least 2 Å for metals), then converged the lowest candidates, followed each saddle downhill to both its ends by relaxations in short steps, and gave the vibrations, by differences of its forces. Its basis is def2-SVP on H to F, and def2-TZVP on heavier atoms without the main groups' f functions, with diffuse functions on N, chalcogens and halogens. Every structure, vibration and energy here is from DFT or beyond. ", "energies": "Final energies are single points by PySCF, in the def2-TZVPD basis with density fitting, in SMD's continuum of water at 25 °C, with SMD18's radii for Br and I and at least 2 Å for each metal. Elements past Kr have def2's scalar-relativistic core potentials, and there is no other relativity, no spin–orbit coupling and no counterpoise correction. The second continuum is C-PCM, with 1.2 times the van der Waals radii (1.32 Å for H, and at least 2.4 Å for metals) and no surface tensions. The values in a vacuum are on the same structures. There most ions with two or more negative charges don't bind their last electrons, which only the basis holds in. CCSD(T) is a composite estimate of its basis limit in a vacuum, with ωB97M-V's solvation energy added: Hartree–Fock in quadruple zeta, MP2's correlation extrapolated from triple and quadruple zeta (both by PySCF), and Psi4's DLPNO-CCSD(T) less its local MP2 in triple zeta, with its normal cut-offs, but for a tight one on pairs and looser ones on triples. The bases are jun-cc-pV(n+d)Z for H, B to F and Al to Cl, cc-pwCVnZ for the d block, and aug-cc-pwCVnZ less its highest diffuse shell for the heavier p block, with core potentials from Cu on. The d block's outer cores and the heavier p block's d shells are correlated, and other cores are frozen. On 14 small reactions of ours, the local approximation was 0.014 eV (0.6% of their mean size) from canonical CCSD(T) on average, and at most 0.04 eV (3%), and bound every complex a little too weakly.", "charges_and_bond_orders": "Charges, Wiberg's bond orders (both in intrinsic atomic orbitals) and frontier levels are ωB97M-V's in SMD. Atoms are numbered by their lines in that point's own structure, and angles are in degrees.", "free_energies": "A free energy adds to each method's energy the zero-point and thermal terms of a rigid rotor and harmonic oscillator, with Grimme's free-rotor entropy for soft modes, at 1 mol/L. Each state is the lowest arrangement that was found for it, with no symmetry number or entropy of conformers, so values are for one bond. Changes of conformer and of hydrogen bonds, the moves of protons away from an intermediate's centre or within the reactants' and products' complexes, and a metal's uptake of water are all taken to be fast.", "barriers_and_rates": "The barrier is the largest rise in free energy along the path, from the separate reactants, their complex, or any intermediate that is reached before that rise's top. B3LYP-D4, with estimated thermal terms, judges which minima off the path are so reached. But where such a minimum seemed deep enough to raise the barrier, and its way in lay within about 30 kJ/mol of that top, ωB97M-V at 25 °C settles it for all methods. Every method's barrier is along the path that is lowest by ωB97M-V, which needn't be its own lowest. Rates are Eyring's, with no tunnelling or recrossing. The continuum is that of pure water at 25 °C at every temperature, which is a rough stand-in for a hot or concentrated bath, and its own entropy is counted in the energy. Bringing molecules together costs a gas's entropy here, so a barrier from the separate reactants probably grows too fast with temperature, by roughly 15 kJ/mol in 100 K, and these rates give no reliable activation energy."}, "known_errors": "These calculations missed their check against measurements, in every method. On 31 measured rates of molecules in water, ωB97M-V's barriers are 13 kJ/mol (17%) off on average, which is over a hundredfold in rate. It orders 49 of 53 clearly different pairs of molecules' rates rightly, but its differences are about as far off as the measured ones are large. Against 19 etch rates of Si, Ge and their compounds, each taken as one site's barrier, it's 27 kJ/mol (30%) off, and orders only 16 of 21 clear pairs rightly, so it doesn't predict selectivities. Its 22 activation energies are 30 kJ/mol (51%) too low on average. No molecule tested an oxidation, fluoride's attack on Si, or any bond of Si or Ge but Si–O, and nothing tested HfO₂, ZrO₂, a low-k film or any III–V compound but AlN. For Si–O bonds, ωB97M-V's barriers are 13 kJ/mol (19%) too high on average for four methylsiloxanes with H₃O⁺ and OH⁻, but 30 (30%) too low against six etch rates of silica. In our own tests, three new searches in place of the one, with an earlier and less thorough way of following them up, moved 102 barriers by 4 kJ/mol (6%) on average, 13 of them by over 10, and by at most 26. Converging and vibrating the structures again in a triple-zeta basis on every atom moved 21 smaller cases' barriers by 1.2 kJ/mol (1.4%) on average, and by at most 4. The forces leave out the grid's response. Adding it, on a finer grid, moved 34 structures' free energies by 0.3 kJ/mol on average (0.4% of a typical barrier), and by at most 3.", "separate_reactants": {"about": "The zero of every level is the cluster alone at 1 mol/L, and the etchant together with its waters at 1 mol/L, each in the continuum.", "cluster": {"centre": "Si6", "centre's_charge": 2.11, "centre's_neighbours": [{"atoms": "Si6–O5", "group": "O(B), which leaves", "length_ang": 1.568, "bond_order": 0.88, "charge": -0.95, "hydrogen_bonds_accepted": 0}, {"atoms": "Si6–F7", "group": "F", "length_ang": 1.597, "bond_order": 0.64, "charge": -0.58, "hydrogen_bonds_accepted": 0, "angle_from_the_leaving_atom": 115}, {"atoms": "Si6–F8", "group": "F", "length_ang": 1.597, "bond_order": 0.64, "charge": -0.58, "hydrogen_bonds_accepted": 0, "angle_from_the_leaving_atom": 116}, {"atoms": "Si6–F9", "group": "F", "length_ang": 1.597, "bond_order": 0.64, "charge": -0.58, "hydrogen_bonds_accepted": 0, "angle_from_the_leaving_atom": 110}], "highest_filled_eV": -10.279, "lowest_empty_eV": 0.675}, "etchant_with_its_waters": {"molecules": "H₃PO₄ + 3 H₂O", "highest_filled_eV": -11.023, "imaginary_modes_counted_as_real_per_cm": ["14i"]}}, "mechanism": "associative: the centre takes a new group, and the bond breaks afterwards", "lowest_path_found": [{"point": "the reactants' complex", "molecules": "BSiH₄O₄F₃ + H₂PO₄⁻ + 3 H₂O", "free_energy_at_25_C_kJ_per_mol": {"ωB97M-V": -1.3, "PBE0-D3(BJ)": -8.8, "r²SCAN-D4": -14.3, "LC-ωPBE-D3(BJ)": -0.7, "ωB97M-V in C-PCM": -12.1}, "energy_without_thermal_terms_by_ωB97M-V_kJ_per_mol": -73.0, "centre": "Si6", "centre's_charge": 2.12, "centre's_neighbours": [{"atoms": "Si6–O5", "group": "O(B), which leaves", "length_ang": 1.573, "bond_order": 0.83, "charge": -0.91, "hydrogen_bonds_accepted": 0}, {"atoms": "Si6–F7", "group": "F", "length_ang": 1.589, "bond_order": 0.65, "charge": -0.57, "hydrogen_bonds_accepted": 0, "angle_from_the_leaving_atom": 116}, {"atoms": "Si6–F8", "group": "F", "length_ang": 1.595, "bond_order": 0.64, "charge": -0.57, "hydrogen_bonds_accepted": 0, "angle_from_the_leaving_atom": 113}, {"atoms": "Si6–F9", "group": "F", "length_ang": 1.59, "bond_order": 0.65, "charge": -0.57, "hydrogen_bonds_accepted": 0, "angle_from_the_leaving_atom": 110}]}, {"point": "saddle 1", "what": "Between the two ends of its descents, Si6–O10 forms.", "unstable_mode_per_cm": "170i", "that_mode_mostly_changes": ["Si6–O10"], "free_energy_at_25_C_kJ_per_mol": {"ωB97M-V": 15.3, "PBE0-D3(BJ)": 13.1, "r²SCAN-D4": 5.2, "LC-ωPBE-D3(BJ)": 16.9, "ωB97M-V in C-PCM": 6.7}, "energy_without_thermal_terms_by_ωB97M-V_kJ_per_mol": -61.8, "centre": "Si6", "centre's_charge": 2.04, "centre's_neighbours": [{"atoms": "Si6–O5", "group": "O(B), which leaves", "length_ang": 1.592, "bond_order": 0.8, "charge": -0.9, "hydrogen_bonds_accepted": 0}, {"atoms": "Si6–F7", "group": "F", "length_ang": 1.64, "bond_order": 0.58, "charge": -0.61, "hydrogen_bonds_accepted": 0, "angle_from_the_leaving_atom": 99}, {"atoms": "Si6–F8", "group": "F", "length_ang": 1.608, "bond_order": 0.62, "charge": -0.58, "hydrogen_bonds_accepted": 0, "angle_from_the_leaving_atom": 119}, {"atoms": "Si6–F9", "group": "F", "length_ang": 1.606, "bond_order": 0.63, "charge": -0.58, "hydrogen_bonds_accepted": 0, "angle_from_the_leaving_atom": 122}, {"atoms": "Si6–O10", "group": "O(P)", "length_ang": 2.219, "bond_order": 0.25, "charge": -0.98, "hydrogen_bonds_accepted": 2, "angle_from_the_leaving_atom": 87}]}, {"point": "intermediate 1", "what": "an adduct", "molecules": "BSiH₆PO₈F₃⁻ + 3 H₂O", "free_energy_at_25_C_kJ_per_mol": {"ωB97M-V": -0.1, "PBE0-D3(BJ)": 0.2, "r²SCAN-D4": -6.6, "LC-ωPBE-D3(BJ)": 1.0, "ωB97M-V in C-PCM": -6.1}, "energy_without_thermal_terms_by_ωB97M-V_kJ_per_mol": -80.7, "centre": "Si6", "centre's_charge": 2.01, "centre's_neighbours": [{"atoms": "Si6–O5", "group": "O(B), which leaves", "length_ang": 1.621, "bond_order": 0.72, "charge": -0.92, "hydrogen_bonds_accepted": 0}, {"atoms": "Si6–F7", "group": "F", "length_ang": 1.735, "bond_order": 0.48, "charge": -0.61, "hydrogen_bonds_accepted": 1, "angle_from_the_leaving_atom": 93}, {"atoms": "Si6–F8", "group": "F", "length_ang": 1.637, "bond_order": 0.59, "charge": -0.6, "hydrogen_bonds_accepted": 0, "angle_from_the_leaving_atom": 122}, {"atoms": "Si6–F9", "group": "F", "length_ang": 1.632, "bond_order": 0.6, "charge": -0.6, "hydrogen_bonds_accepted": 0, "angle_from_the_leaving_atom": 120}, {"atoms": "Si6–O14", "group": "O(P)", "length_ang": 1.781, "bond_order": 0.51, "charge": -0.99, "hydrogen_bonds_accepted": 0, "angle_from_the_leaving_atom": 93}]}, {"point": "saddle 2", "what": "Between the two ends of its descents, H21 moves from O16 to O5.", "unstable_mode_per_cm": "239i", "that_mode_mostly_changes": ["O5–H21", "O16–H21"], "free_energy_at_25_C_kJ_per_mol": {"ωB97M-V": 25.7, "PBE0-D3(BJ)": 18.3, "r²SCAN-D4": 10.2, "LC-ωPBE-D3(BJ)": 20.3, "ωB97M-V in C-PCM": 26.7}, "energy_without_thermal_terms_by_ωB97M-V_kJ_per_mol": -53.0, "centre": "Si6", "centre's_charge": 2.02, "centre's_neighbours": [{"atoms": "Si6–O5", "group": "O(B), which leaves", "length_ang": 1.741, "bond_order": 0.55, "charge": -0.83, "hydrogen_bonds_accepted": 1}, {"atoms": "Si6–F7", "group": "F", "length_ang": 1.693, "bond_order": 0.53, "charge": -0.64, "hydrogen_bonds_accepted": 0, "angle_from_the_leaving_atom": 172}, {"atoms": "Si6–F8", "group": "F", "length_ang": 1.644, "bond_order": 0.58, "charge": -0.6, "hydrogen_bonds_accepted": 0, "angle_from_the_leaving_atom": 88}, {"atoms": "Si6–F9", "group": "F", "length_ang": 1.651, "bond_order": 0.58, "charge": -0.59, "hydrogen_bonds_accepted": 0, "angle_from_the_leaving_atom": 90}, {"atoms": "Si6–O13", "group": "O(P)", "length_ang": 1.666, "bond_order": 0.65, "charge": -0.99, "hydrogen_bonds_accepted": 0, "angle_from_the_leaving_atom": 98}], "other_changing_bonds": [{"atoms": "O5–H21", "length_ang": 1.309, "bond_order": 0.32}, {"atoms": "O16–H21", "length_ang": 1.13, "bond_order": 0.5}]}, {"point": "intermediate 2", "what": "an adduct", "molecules": "BSiH₆PO₈F₃⁻ + 3 H₂O", "free_energy_at_25_C_kJ_per_mol": {"ωB97M-V": 11.8, "PBE0-D3(BJ)": 8.3, "r²SCAN-D4": 2.6, "LC-ωPBE-D3(BJ)": 9.1, "ωB97M-V in C-PCM": 6.6}, "energy_without_thermal_terms_by_ωB97M-V_kJ_per_mol": -68.9, "centre": "Si6", "centre's_charge": 2.03, "centre's_neighbours": [{"atoms": "Si6–O5", "group": "OH(B), which leaves", "length_ang": 1.815, "bond_order": 0.47, "charge": -0.74, "hydrogen_bonds_accepted": 0}, {"atoms": "Si6–F7", "group": "F", "length_ang": 1.674, "bond_order": 0.55, "charge": -0.63, "hydrogen_bonds_accepted": 0, "angle_from_the_leaving_atom": 172}, {"atoms": "Si6–F8", "group": "F", "length_ang": 1.631, "bond_order": 0.6, "charge": -0.6, "hydrogen_bonds_accepted": 0, "angle_from_the_leaving_atom": 86}, {"atoms": "Si6–F9", "group": "F", "length_ang": 1.634, "bond_order": 0.59, "charge": -0.59, "hydrogen_bonds_accepted": 0, "angle_from_the_leaving_atom": 87}, {"atoms": "Si6–O13", "group": "O(P)", "length_ang": 1.648, "bond_order": 0.68, "charge": -0.99, "hydrogen_bonds_accepted": 0, "angle_from_the_leaving_atom": 96}]}, {"point": "saddle 3", "what": "Between the two ends of its descents, Si6–O17 forms.", "unstable_mode_per_cm": "76i", "that_mode_mostly_changes": ["Si6–O17"], "free_energy_at_25_C_kJ_per_mol": {"ωB97M-V": 17.9, "PBE0-D3(BJ)": 20.7, "r²SCAN-D4": 11.4, "LC-ωPBE-D3(BJ)": 18.9, "ωB97M-V in C-PCM": 2.0}, "energy_without_thermal_terms_by_ωB97M-V_kJ_per_mol": -57.4, "centre": "Si6", "centre's_charge": 2.02, "centre's_neighbours": [{"atoms": "Si6–O5", "group": "OH(B), which leaves", "length_ang": 1.786, "bond_order": 0.49, "charge": -0.73, "hydrogen_bonds_accepted": 0}, {"atoms": "Si6–F7", "group": "F", "length_ang": 1.664, "bond_order": 0.56, "charge": -0.62, "hydrogen_bonds_accepted": 0, "angle_from_the_leaving_atom": 166}, {"atoms": "Si6–F8", "group": "F", "length_ang": 1.642, "bond_order": 0.58, "charge": -0.6, "hydrogen_bonds_accepted": 0, "angle_from_the_leaving_atom": 86}, {"atoms": "Si6–F9", "group": "F", "length_ang": 1.642, "bond_order": 0.58, "charge": -0.59, "hydrogen_bonds_accepted": 0, "angle_from_the_leaving_atom": 88}, {"atoms": "Si6–O13", "group": "O(P)", "length_ang": 1.664, "bond_order": 0.64, "charge": -0.98, "hydrogen_bonds_accepted": 0, "angle_from_the_leaving_atom": 98}, {"atoms": "Si6–O17", "group": "OH₂", "length_ang": 3.123, "bond_order": 0.05, "charge": -0.82, "hydrogen_bonds_accepted": 0, "angle_from_the_leaving_atom": 81}]}, {"point": "intermediate 3", "what": "an adduct", "molecules": "BSiH₈PO₉F₃⁻ + 2 H₂O", "free_energy_at_25_C_kJ_per_mol": {"ωB97M-V": -12.3, "PBE0-D3(BJ)": -6.2, "r²SCAN-D4": -17.6, "LC-ωPBE-D3(BJ)": -13.8, "ωB97M-V in C-PCM": -23.7}, "energy_without_thermal_terms_by_ωB97M-V_kJ_per_mol": -94.6, "centre": "Si6", "centre's_charge": 1.96, "centre's_neighbours": [{"atoms": "Si6–O5", "group": "OH(B), which leaves", "length_ang": 1.816, "bond_order": 0.46, "charge": -0.73, "hydrogen_bonds_accepted": 0}, {"atoms": "Si6–F7", "group": "F", "length_ang": 1.674, "bond_order": 0.54, "charge": -0.64, "hydrogen_bonds_accepted": 0, "angle_from_the_leaving_atom": 175}, {"atoms": "Si6–F8", "group": "F", "length_ang": 1.679, "bond_order": 0.52, "charge": -0.64, "hydrogen_bonds_accepted": 0, "angle_from_the_leaving_atom": 88}, {"atoms": "Si6–F9", "group": "F", "length_ang": 1.683, "bond_order": 0.51, "charge": -0.62, "hydrogen_bonds_accepted": 1, "angle_from_the_leaving_atom": 89}, {"atoms": "Si6–O13", "group": "O(P)", "length_ang": 1.743, "bond_order": 0.55, "charge": -0.97, "hydrogen_bonds_accepted": 0, "angle_from_the_leaving_atom": 94}, {"atoms": "Si6–O17", "group": "OH₂", "length_ang": 1.905, "bond_order": 0.4, "charge": -0.7, "hydrogen_bonds_accepted": 0, "angle_from_the_leaving_atom": 87}]}, {"point": "saddle 4", "what": "Between the two ends of its descents, H22 moves from O17 to O16 and H26 moves from O16 to O4.", "unstable_mode_per_cm": "591i", "that_mode_mostly_changes": ["O16–H26", "O4–H26"], "free_energy_at_25_C_kJ_per_mol": {"ωB97M-V": 5.0, "PBE0-D3(BJ)": 7.6, "r²SCAN-D4": -6.4, "LC-ωPBE-D3(BJ)": 0.5, "ωB97M-V in C-PCM": -1.0}, "energy_without_thermal_terms_by_ωB97M-V_kJ_per_mol": -68.2, "note": "By ωB97M-V, with the thermal terms, it lies under a neighbouring minimum, and so is no barrier from that side.", "centre": "Si6", "centre's_charge": 1.94, "centre's_neighbours": [{"atoms": "Si6–O5", "group": "OH(B), which leaves", "length_ang": 1.846, "bond_order": 0.42, "charge": -0.73, "hydrogen_bonds_accepted": 0}, {"atoms": "Si6–F7", "group": "F", "length_ang": 1.685, "bond_order": 0.53, "charge": -0.64, "hydrogen_bonds_accepted": 0, "angle_from_the_leaving_atom": 179}, {"atoms": "Si6–F8", "group": "F", "length_ang": 1.692, "bond_order": 0.51, "charge": -0.65, "hydrogen_bonds_accepted": 0, "angle_from_the_leaving_atom": 87}, {"atoms": "Si6–F9", "group": "F", "length_ang": 1.715, "bond_order": 0.48, "charge": -0.62, "hydrogen_bonds_accepted": 1, "angle_from_the_leaving_atom": 89}, {"atoms": "Si6–O13", "group": "O(P)", "length_ang": 1.796, "bond_order": 0.5, "charge": -0.97, "hydrogen_bonds_accepted": 0, "angle_from_the_leaving_atom": 91}, {"atoms": "Si6–O17", "group": "OH", "length_ang": 1.763, "bond_order": 0.55, "charge": -0.87, "hydrogen_bonds_accepted": 1, "angle_from_the_leaving_atom": 87}], "other_changing_bonds": [{"atoms": "O4–H26", "length_ang": 1.183, "bond_order": 0.43}, {"atoms": "O16–H22", "length_ang": 1.036, "bond_order": 0.64}, {"atoms": "O16–H26", "length_ang": 1.236, "bond_order": 0.39}, {"atoms": "O17–H22", "length_ang": 1.511, "bond_order": 0.2}], "other_imaginary_modes_counted_as_real_per_cm": ["6i"]}, {"point": "intermediate 4", "what": "an adduct", "molecules": "BSiH₈PO₉F₃⁻ + 2 H₂O", "free_energy_at_25_C_kJ_per_mol": {"ωB97M-V": 10.3, "PBE0-D3(BJ)": 14.7, "r²SCAN-D4": 4.1, "LC-ωPBE-D3(BJ)": 9.2, "ωB97M-V in C-PCM": 7.7}, "energy_without_thermal_terms_by_ωB97M-V_kJ_per_mol": -78.4, "centre": "Si6", "centre's_charge": 1.94, "centre's_neighbours": [{"atoms": "Si6–O5", "group": "OH(B), which leaves", "length_ang": 1.93, "bond_order": 0.37, "charge": -0.71, "hydrogen_bonds_accepted": 0}, {"atoms": "Si6–F7", "group": "F", "length_ang": 1.677, "bond_order": 0.53, "charge": -0.64, "hydrogen_bonds_accepted": 0, "angle_from_the_leaving_atom": 177}, {"atoms": "Si6–F8", "group": "F", "length_ang": 1.728, "bond_order": 0.48, "charge": -0.61, "hydrogen_bonds_accepted": 1, "angle_from_the_leaving_atom": 87}, {"atoms": "Si6–F9", "group": "F", "length_ang": 1.697, "bond_order": 0.5, "charge": -0.61, "hydrogen_bonds_accepted": 1, "angle_from_the_leaving_atom": 86}, {"atoms": "Si6–O10", "group": "O(P)", "length_ang": 1.765, "bond_order": 0.52, "charge": -0.98, "hydrogen_bonds_accepted": 0, "angle_from_the_leaving_atom": 90}, {"atoms": "Si6–O17", "group": "OH", "length_ang": 1.731, "bond_order": 0.59, "charge": -0.9, "hydrogen_bonds_accepted": 1, "angle_from_the_leaving_atom": 87}]}, {"point": "saddle 5", "what": "Between the two ends of its descents, Si6–O5 breaks.", "unstable_mode_per_cm": "60i", "that_mode_mostly_changes": ["O5–Si6"], "free_energy_at_25_C_kJ_per_mol": {"ωB97M-V": 11.8, "PBE0-D3(BJ)": 18.0, "r²SCAN-D4": 7.1, "LC-ωPBE-D3(BJ)": 13.6, "ωB97M-V in C-PCM": 1.0}, "energy_without_thermal_terms_by_ωB97M-V_kJ_per_mol": -71.6, "centre": "Si6", "centre's_charge": 1.98, "centre's_neighbours": [{"atoms": "Si6–O5", "group": "OH(B), which leaves", "length_ang": 2.45, "bond_order": 0.15, "charge": -0.73, "hydrogen_bonds_accepted": 1}, {"atoms": "Si6–F7", "group": "F", "length_ang": 1.667, "bond_order": 0.55, "charge": -0.62, "hydrogen_bonds_accepted": 0, "angle_from_the_leaving_atom": 78}, {"atoms": "Si6–F8", "group": "F", "length_ang": 1.67, "bond_order": 0.54, "charge": -0.63, "hydrogen_bonds_accepted": 0, "angle_from_the_leaving_atom": 83}, {"atoms": "Si6–F9", "group": "F", "length_ang": 1.644, "bond_order": 0.57, "charge": -0.62, "hydrogen_bonds_accepted": 0, "angle_from_the_leaving_atom": 176}, {"atoms": "Si6–O13", "group": "O(P)", "length_ang": 1.756, "bond_order": 0.54, "charge": -0.99, "hydrogen_bonds_accepted": 0, "angle_from_the_leaving_atom": 85}, {"atoms": "Si6–O17", "group": "OH", "length_ang": 1.718, "bond_order": 0.61, "charge": -0.87, "hydrogen_bonds_accepted": 1, "angle_from_the_leaving_atom": 83}]}, {"point": "the products' complex", "molecules": "SiH₃PO₅F₃⁻ + BH₅O₄ + 2 H₂O", "free_energy_at_25_C_kJ_per_mol": {"ωB97M-V": -3.3, "PBE0-D3(BJ)": -7.5, "r²SCAN-D4": -13.0, "LC-ωPBE-D3(BJ)": -4.4, "ωB97M-V in C-PCM": -8.6}, "energy_without_thermal_terms_by_ωB97M-V_kJ_per_mol": -84.0, "centre": "Si6", "centre's_charge": 2.01, "centre's_neighbours": [{"atoms": "Si6–O5", "group": "OH(B), which leaves", "length_ang": 3.922, "bond_order": 0, "charge": -0.75, "hydrogen_bonds_accepted": 1}, {"atoms": "Si6–F7", "group": "F", "length_ang": 1.681, "bond_order": 0.53, "charge": -0.64, "hydrogen_bonds_accepted": 0}, {"atoms": "Si6–F8", "group": "F", "length_ang": 1.648, "bond_order": 0.57, "charge": -0.58, "hydrogen_bonds_accepted": 1}, {"atoms": "Si6–F9", "group": "F", "length_ang": 1.627, "bond_order": 0.6, "charge": -0.6, "hydrogen_bonds_accepted": 0}, {"atoms": "Si6–O13", "group": "O(P)", "length_ang": 1.77, "bond_order": 0.53, "charge": -1.0, "hydrogen_bonds_accepted": 0}, {"atoms": "Si6–O17", "group": "OH", "length_ang": 1.673, "bond_order": 0.69, "charge": -0.87, "hydrogen_bonds_accepted": 1}]}], "barrier": {"at_25_C_kJ_per_mol": {"ωB97M-V": 27.1, "PBE0-D3(BJ)": 29.6, "r²SCAN-D4": 25.7, "LC-ωPBE-D3(BJ)": 27.4, "ωB97M-V in C-PCM": 38.8}, "range_over_the_methods_kJ_per_mol": 13.1, "that_range_as_percent_of_ωB97M-V's_barrier": 48, "by_ωB97M-V_it_runs": "from the reactants' complex to saddle 2", "its_parts_by_ωB97M-V_kJ_per_mol": {"energy_in_a_vacuum": 132.1, "the_continuum": -112.2, "zero_point_energy": -1.1, "thermal_enthalpy": -6.0, "minus_T_times_entropy": 14.2}, "the_same_rise_by_the_structures'_B3LYP-D4_kJ_per_mol": 19.3}, "rates": [{"celsius": 25, "barrier_by_ωB97M-V_kJ_per_mol": 27.1, "log10_of_the_rate_per_second_with_1_mol_per_L_of_etchant": {"ωB97M-V": 8.1, "PBE0-D3(BJ)": 7.6, "r²SCAN-D4": 8.3, "LC-ωPBE-D3(BJ)": 8.0, "ωB97M-V in C-PCM": 6.0}, "log10_of_the_dilute_rate_constant_from_the_separate_reactants_by_ωB97M-V_L_per_mol_s": 8.3}, {"celsius": 80, "barrier_by_ωB97M-V_kJ_per_mol": 39.3, "log10_of_the_rate_per_second_with_1_mol_per_L_of_etchant": {"ωB97M-V": 7.1, "PBE0-D3(BJ)": 8.0, "r²SCAN-D4": 8.9, "LC-ωPBE-D3(BJ)": 7.9, "ωB97M-V in C-PCM": 6.8}}, {"celsius": 160, "barrier_by_ωB97M-V_kJ_per_mol": 59.1, "log10_of_the_rate_per_second_with_1_mol_per_L_of_etchant": {"ωB97M-V": 5.8, "PBE0-D3(BJ)": 6.7, "r²SCAN-D4": 7.7, "LC-ωPBE-D3(BJ)": 6.5, "ωB97M-V in C-PCM": 5.7}}], "net_reaction": {"about": "That bond's reaction with the neutral reagent, between separate molecules in the continuum with no explicit water, each at 1 mol/L but for water, which is pure. Against eight measured equilibria, ωB97M-V's net reactions are 28 kJ/mol (109%) too favourable for the four in which HF replaces a borate's OH, and 6 (47%) off on average for the rest.", "smiles": "O=P(O)(O)O + O[B-](O)(O)O[Si](F)(F)F >> O=P(O)(O)O[Si](F)(F)F + O[B-](O)(O)O", "free_energy_at_25_C_kJ_per_mol": {"ωB97M-V": 52.0, "PBE0-D3(BJ)": 49.8, "r²SCAN-D4": 51.6, "LC-ωPBE-D3(BJ)": 49.9, "CCSD(T)": 49.9, "ωB97M-V in C-PCM": 62.0}, "energy_without_thermal_terms_by_ωB97M-V_kJ_per_mol": 53.9}, "other_saddles_or_held_points": {"about": "These are the structures' own B3LYP-D4 energies, with no thermal terms, above the reactants' complex. None is on the paths above.", "list": [{"between": ["intermediate 3", "an adduct"], "is_a_saddle": true, "energy_kJ_per_mol": 13.8, "changing_bonds_ang": ["O–H 1.24", "O–H 1.17"]}, {"between": ["an adduct", "an adduct"], "is_a_saddle": true, "energy_kJ_per_mol": 21.0, "changing_bonds_ang": ["O–H 1.33", "O–H 1.13"]}, {"between": ["the products' complex", "intermediate 3"], "is_a_saddle": true, "energy_kJ_per_mol": 25.4, "changing_bonds_ang": ["O–Si 2.91"]}, {"between": ["the reactants' complex", "an adduct"], "is_a_saddle": true, "energy_kJ_per_mol": 28.7, "changing_bonds_ang": ["Si–O 2.52"]}, {"between": ["an adduct", "a side reaction's product"], "is_a_saddle": true, "energy_kJ_per_mol": 29.1, "changing_bonds_ang": ["B–O 1.70", "O–H 1.20", "O–H 1.21"]}, {"between": ["intermediate 4", "an adduct"], "is_a_saddle": true, "energy_kJ_per_mol": 34.0, "changing_bonds_ang": ["Si–O 2.87"]}, {"between": ["an adduct", "an adduct"], "is_a_saddle": true, "energy_kJ_per_mol": 34.2, "changing_bonds_ang": ["Si–O 2.65"]}]}, "starts_in_the_search": 9888, "series": ["SiF₃ bound to a glass's dopant through O, in which what changes is the group that leaves", "SiF₃–OB(OH)₃⁻ with each etchant"], "structures_ang": {"the separate cluster": ["O 0.941 1.648 1.010", "B -0.127 0.841 0.424", "O -1.167 1.717 -0.094", "O -0.704 -0.154 1.331", "O 0.477 0.010 -0.721", "Si 0.259 -1.504 -1.063", "F 0.892 -2.541 -0.026", "F -1.261 -1.964 -1.231", "F 0.949 -1.865 -2.458", "H 1.656 1.082 1.333", "H -0.783 2.455 -0.588", "H -1.132 0.275 2.084"], "the reactants' complex": ["O -3.209 -1.249 1.156", "B -1.922 -0.744 0.810", "O -1.928 0.707 0.744", "O -1.493 -1.353 -0.554", "O -0.825 -1.170 1.704", "Si -0.048 -0.426 2.851", "F 0.823 0.824 2.400", "F -1.001 0.138 4.000", "F 0.949 -1.424 3.584", "O 0.796 -0.442 -1.205", "P 0.652 0.988 -1.717", "O 2.076 1.633 -1.971", "O -0.169 1.134 -2.966", "O 0.067 1.889 -0.534", "O 3.663 1.349 0.115", "O 2.579 -1.078 0.708", "O -2.515 -0.241 -2.687", "H -3.229 -2.216 1.170", "H -2.777 1.055 0.435", "H -2.032 -0.987 -1.330", "H -0.531 -1.074 -0.788", "H 2.716 1.551 -1.194", "H -0.699 1.461 -0.043", "H 4.601 1.279 -0.121", "H 3.396 0.439 0.407", "H 1.902 -0.908 0.001", "H 3.089 -1.838 0.394", "H -3.228 0.392 -2.512", "H -1.707 0.313 -2.857"], "saddle 1": ["O -3.605 -1.010 1.255", "B -2.377 -0.372 0.911", "O -2.614 0.923 0.299", "O -1.616 -1.317 -0.128", "O -1.439 -0.234 2.009", "Si 0.060 0.087 2.438", "F -0.132 0.114 4.067", "F 1.155 -1.090 2.429", "F 0.670 1.569 2.332", "O 0.570 0.032 0.279", "P 0.632 1.159 -0.778", "O 1.931 2.029 -0.570", "O 0.525 0.622 -2.174", "O -0.492 2.220 -0.447", "O 4.088 0.607 -0.944", "O 2.747 -1.643 -0.186", "O -1.811 -0.700 -2.648", "H -3.463 -1.885 1.642", "H -3.323 0.896 -0.360", "H -1.866 -1.143 -1.096", "H -0.659 -1.023 -0.085", "H 2.792 1.524 -0.753", "H -1.367 1.778 -0.185", "H 4.339 0.535 -1.878", "H 3.712 -0.280 -0.703", "H 3.073 -2.033 0.639", "H 1.938 -1.142 0.069", "H -0.969 -0.175 -2.576", "H -2.500 -0.050 -2.856"], "intermediate 1": ["O 0.007 -1.039 1.501", "B -0.566 0.236 1.068", "O -2.066 -0.042 0.642", "O -0.599 1.176 2.149", "O 0.132 0.632 -0.123", "Si 1.042 1.886 -0.599", "F -0.200 3.049 -0.261", "F 2.004 2.715 0.434", "F 0.997 2.367 -2.157", "O 4.585 -0.348 -0.500", "P 3.105 -0.414 -0.451", "O 2.624 -0.634 1.044", "O 2.594 -1.654 -1.291", "O 2.427 0.852 -1.026", "O 0.266 -2.679 -0.615", "O -2.833 2.299 -0.275", "O -2.159 -1.671 -1.405", "H -0.272 -1.310 2.387", "H -2.470 0.827 0.323", "H -0.850 2.063 1.853", "H 1.685 -2.027 -1.064", "H 1.651 -0.805 1.213", "H -2.867 -2.330 -1.341", "H -3.332 2.848 0.349", "H 0.351 -3.623 -0.408", "H -2.135 -0.685 -0.138", "H -1.934 2.694 -0.308", "H -1.320 -2.170 -1.255", "H 0.134 -2.215 0.254"], "saddle 2": ["O 1.076 -1.210 -0.550", "B 0.162 -0.407 -1.546", "O 1.131 0.437 -2.235", "O -0.546 -1.341 -2.370", "O -0.798 0.333 -0.722", "Si -1.110 2.037 -0.547", "F -1.627 3.648 -0.469", "F -2.435 1.637 0.340", "F -1.049 2.211 -2.188", "O 1.542 0.473 1.301", "P 1.688 1.902 0.791", "O 2.559 1.879 -0.547", "O 0.264 2.424 0.311", "O 2.279 2.888 1.737", "O -0.316 -3.311 0.416", "O -1.812 -1.126 0.947", "O -0.485 -0.168 2.949", "H 0.627 -2.027 -0.203", "H 1.309 -0.606 0.253", "H 0.050 -1.800 -2.979", "H -1.383 -0.449 0.150", "H -0.868 0.639 3.324", "H 0.679 1.048 -2.836", "H 0.042 -3.812 1.167", "H -0.611 -3.974 -0.229", "H -1.398 -2.015 0.792", "H -1.384 -0.775 1.803", "H 2.119 1.332 -1.267", "H 0.293 0.134 2.405"], "intermediate 2": ["O 1.034 -1.226 -0.533", "B 0.172 -0.449 -1.546", "O 1.117 0.418 -2.210", "O -0.572 -1.350 -2.359", "O -0.815 0.343 -0.719", "Si -1.110 2.122 -0.523", "F -1.594 3.723 -0.439", "F -2.425 1.689 0.338", "F -1.060 2.234 -2.152", "O 1.542 0.461 1.279", "P 1.704 1.893 0.790", "O 2.570 1.888 -0.550", "O 0.278 2.426 0.312", "O 2.292 2.867 1.747", "O -0.235 -3.361 0.391", "O -1.949 -1.206 0.994", "O -0.486 -0.111 3.010", "H 0.587 -2.051 -0.179", "H 1.286 -0.610 0.262", "H 0.001 -1.845 -2.962", "H -1.316 -0.259 -0.056", "H -0.843 0.724 3.347", "H 0.684 0.972 -2.876", "H 0.189 -3.850 1.115", "H -0.452 -4.027 -0.281", "H -1.491 -2.058 0.836", "H -1.514 -0.840 1.807", "H 2.136 1.336 -1.267", "H 0.270 0.151 2.425"], "saddle 3": ["O 1.541 -1.621 -0.502", "B 0.317 -0.967 -0.983", "O 0.622 -0.291 -2.240", "O -0.852 -1.820 -1.062", "O 0.008 0.048 0.125", "Si -0.147 1.827 0.163", "F -0.659 3.403 0.312", "F -0.276 1.664 1.791", "F -1.009 1.712 -1.230", "O 3.065 0.319 0.261", "P 2.841 1.618 -0.594", "O 2.717 1.186 -2.102", "O 1.431 2.201 -0.208", "O 3.916 2.606 -0.379", "O -0.353 -1.302 2.325", "O -2.659 -1.688 0.924", "O -3.051 1.077 1.032", "H 1.932 -2.204 -1.169", "H 2.515 -0.499 -0.018", "H -0.746 -2.539 -1.702", "H -0.063 -0.416 1.024", "H -2.715 1.317 1.908", "H -0.151 0.168 -2.600", "H -1.269 -1.557 2.065", "H -0.456 -0.727 3.099", "H -2.081 -1.838 0.131", "H -3.348 -2.368 0.900", "H 1.901 0.593 -2.272", "H -2.971 0.098 1.001"], "intermediate 3": ["O 1.684 -1.576 -0.489", "B 0.425 -0.973 -0.936", "O 0.757 -0.116 -2.061", "O -0.627 -1.947 -1.195", "O -0.126 -0.123 0.223", "Si -0.549 1.620 0.509", "F -1.069 3.182 0.813", "F -0.338 1.327 2.149", "F -0.942 1.758 -1.122", "O 2.818 0.390 0.833", "P 2.563 1.756 0.074", "O 2.745 1.447 -1.469", "O 1.089 2.169 0.273", "O 3.526 2.786 0.527", "O -0.540 -1.788 2.242", "O -3.059 -0.957 -0.694", "O -2.353 1.054 0.741", "H 1.523 -2.345 0.076", "H 2.419 -0.425 0.381", "H -0.437 -2.485 -1.977", "H -0.264 -0.704 1.024", "H -2.594 0.859 1.662", "H 0.032 0.511 -2.225", "H 0.179 -1.789 2.893", "H -0.544 -2.688 1.879", "H -2.190 -1.364 -0.966", "H -3.483 -0.669 -1.516", "H 2.013 0.834 -1.817", "H -2.657 0.258 0.170"], "saddle 4": ["O 1.561 -1.696 -0.489", "B 0.357 -0.992 -0.874", "O 0.652 -0.184 -2.024", "O -0.786 -1.961 -1.115", "O -0.142 -0.156 0.276", "Si -0.631 1.602 0.552", "F -1.092 3.202 0.811", "F -0.271 1.364 2.187", "F -0.889 1.762 -1.136", "O 2.767 0.324 0.854", "P 2.517 1.696 0.087", "O 2.708 1.362 -1.456", "O 1.063 2.140 0.286", "O 3.519 2.698 0.525", "O -0.299 -1.732 2.395", "O -2.942 -0.940 -0.724", "O -2.276 1.008 0.771", "H 1.379 -2.416 0.132", "H 2.364 -0.483 0.420", "H -0.722 -2.428 -1.963", "H -0.200 -0.706 1.110", "H -2.726 -0.117 -0.132", "H -0.017 0.522 -2.104", "H 0.468 -1.610 2.978", "H -0.238 -2.656 2.102", "H -1.859 -1.481 -0.975", "H -3.322 -0.597 -1.549", "H 1.980 0.755 -1.800", "H -2.926 1.720 0.853"], "intermediate 4": ["O 1.107 0.089 -2.645", "B 1.232 -0.269 -1.132", "O 2.126 0.648 -0.476", "O 1.657 -1.622 -1.086", "O -0.167 -0.097 -0.614", "Si -1.145 1.053 0.588", "F -1.971 2.118 1.586", "F -1.911 1.715 -0.813", "F 0.118 2.164 0.365", "O -0.312 0.341 1.972", "P 0.828 -0.539 2.512", "O 0.792 -1.921 1.733", "O 0.785 -0.691 3.988", "O 2.221 0.075 2.084", "O -0.452 2.037 -3.029", "O -1.604 -2.703 1.170", "O -2.333 -0.204 0.663", "H -0.008 2.899 -2.992", "H 1.689 1.510 -0.346", "H 1.594 -1.950 -0.172", "H -1.022 1.998 -2.224", "H -0.143 -2.286 1.552", "H 0.511 0.924 -2.834", "H -2.090 -3.041 1.938", "H 1.964 0.213 -3.088", "H -1.980 -1.795 0.989", "H -0.716 -0.866 -0.828", "H -3.063 -0.075 0.041", "H 2.291 0.276 1.097"], "saddle 5": ["O 1.896 -1.858 0.293", "B 0.931 -0.894 0.735", "O 1.283 -0.138 1.921", "O -0.325 -1.753 1.091", "O 0.517 0.078 -0.294", "Si -1.670 1.181 -0.259", "F -1.013 1.758 -1.678", "F -2.143 -0.197 -1.076", "F -3.109 1.972 -0.339", "O 0.601 4.525 0.983", "P 0.553 3.048 0.911", "O 1.534 2.488 -0.204", "O -0.850 2.465 0.615", "O 1.026 2.411 2.279", "O -0.794 -3.239 -1.000", "O 0.398 -1.359 -2.666", "O -1.872 0.298 1.201", "H 2.731 -1.429 0.057", "H -0.423 -2.642 -1.692", "H -1.610 0.797 1.989", "H -1.074 -1.078 1.204", "H 1.238 -1.623 -3.076", "H 1.648 -0.696 2.622", "H -1.734 -3.332 -1.219", "H -0.130 -0.984 -3.389", "H -0.574 -2.365 0.320", "H 0.510 -0.355 -1.177", "H 1.331 1.517 -0.373", "H 1.125 1.403 2.219"], "the products' complex": ["O 2.213 -2.281 0.664", "B 1.410 -1.093 0.778", "O 1.594 -0.325 2.008", "O -0.047 -1.677 0.813", "O 1.549 -0.138 -0.307", "Si -2.101 1.296 -0.323", "F -2.947 0.043 -1.058", "F -1.131 1.373 -1.653", "F -3.414 2.257 -0.372", "O 0.395 4.229 1.514", "P 0.197 2.828 1.079", "O 1.332 2.364 0.096", "O -1.185 2.634 0.387", "O 0.206 1.805 2.292", "O -0.606 -3.001 -1.337", "O 0.252 -0.813 -2.702", "O -1.816 0.304 0.993", "H 3.117 -2.056 0.405", "H -1.560 -3.147 -1.434", "H -1.365 0.747 1.737", "H -0.752 -0.971 0.875", "H 0.604 -0.773 -3.604", "H 1.638 -0.891 2.792", "H -0.381 -2.281 -1.975", "H -0.337 -0.041 -2.606", "H -0.279 -2.248 0.000", "H 1.221 -0.458 -1.173", "H 1.400 1.351 -0.093", "H 0.792 0.963 2.202"]}, "run_times": ["search by a learned potential (OrbMol-v2) plus a model of solvation (29 atoms): 667 s on 32 vCPUs (AMD EPYC).", "convergence of saddles, with the descents to their ends, by B3LYP-D4 in C-PCM water, in PySCF, 12 runs (29 atoms): 504 to 1,482 s each on 16 vCPUs (AMD EPYC, Intel Xeon).", "relaxation of the lowest candidates by B3LYP-D4 in C-PCM water, in PySCF, 7 runs (29 atoms): 74 to 1,088 s each on 16 vCPUs (AMD EPYC, Intel Xeon).", "vibrations by B3LYP-D4 in C-PCM water, in PySCF, 11 runs (29 atoms): 823 to 1,326 s each on 32 vCPUs (AMD EPYC, Intel Xeon).", "def2-TZVPD single points in PySCF, in four functionals in SMD water, and in ωB97M-V also in C-PCM and a vacuum, 14 runs (29 atoms): 792 to 1,625 s each on 8 vCPUs (AMD EPYC, Intel Xeon).", "search by a learned potential (OrbMol-v2) plus a model of solvation, 3 runs (11 to 17 atoms): 78 to 428 s each on 16 vCPUs (AMD EPYC, Intel Xeon).", "relaxation of the lowest candidates by B3LYP-D4 in C-PCM water, in PySCF, 5 runs (8 to 17 atoms): 66 to 437 s each on 4 vCPUs (AMD EPYC, Intel Xeon).", "vibrations by B3LYP-D4 in C-PCM water, in PySCF, 3 runs (11 to 17 atoms): 85 to 212 s each on 16 vCPUs (AMD EPYC).", "search by a learned potential (OrbMol-v2) plus a model of solvation, 2 runs (8 to 9 atoms): 161 to 204 s each on 4 vCPUs (AMD EPYC).", "vibrations by B3LYP-D4 in C-PCM water, in PySCF, 2 runs (8 to 9 atoms): 79 to 102 s each on 4 vCPUs (AMD EPYC).", "def2-TZVPD single points in PySCF, in four functionals in SMD water, and in ωB97M-V also in C-PCM and a vacuum, 5 runs (8 to 17 atoms): 117 to 206 s each on 4 vCPUs (AMD EPYC)."]}